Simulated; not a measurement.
{"formula": "AgAuCr2Se4", "space_group": "P-6m2", "property": "electric field gradients and quadrupole couplings", "method": {"name": "r²SCAN", "program": "dft", "known_error": "These runs use the DFT code's usual PAW data, as the ground state did."}, "notes": ["The gradients are for atoms at rest. Vzz is the tensor's principal value of largest size. A coupling is the size of eQVzz/h, for the isotope's tabulated quadrupole moment Q (Stone, IAEA, INDC(NDS)-0833, 2021). A site's number counts its element's sites in the structure's order.", "Spin–orbit coupling is left out, which can move the gradients at and beside Au. In our tests it moved some heavy elements' by next to nothing, and Bi's in Bi₂Se₃ by over half.", "The gradients are those of the magnetic state, whose order, uneven filling of the orbitals or slight distortion can give a site a gradient or an asymmetry that the structure's symmetry forbids. Where it makes a site's atoms differ, the largest is given. An NQR line leaves out the hyperfine field of that order, which would split it.", "The remaining notes are on the crystal's structure and ground state.", "With spin–orbit coupling a gap in r²SCAN is usually too narrow, so it needn't be nearer the real one than the gap without.", "r²SCAN can choose the wrong magnetic order, or give one to a crystal that really has none."], "caution": "The crystal's structure or ground state is in some doubt; see the notes after the results.", "values": {"sites": {"Ag": {"Vzz_1e21_V_per_m2": -19.6, "asymmetry": 0.0}, "Au": {"Vzz_1e21_V_per_m2": -41.6, "asymmetry": 0.0, "Vzz_axis": "along c (towards a neighbouring Se)", "isotope": "197Au", "quadrupole_coupling_size_MHz": 550, "highest_NQR_line_MHz": 275}, "Cr": {"Vzz_1e21_V_per_m2": 1.27, "asymmetry": 0.0, "isotope": "53Cr", "quadrupole_coupling_size_MHz": 4.6, "highest_NQR_line_MHz": 2.3}, "Se1": {"Vzz_1e21_V_per_m2": 8.97, "asymmetry": 0.0}, "Se2": {"Vzz_1e21_V_per_m2": 12.2, "asymmetry": 0.0}}}, "structure": {"cell": {"a": 3.72, "c": 15.119}, "sites": [["Ag", "1a", 0, 0, 0], ["Au", "1d", "1/3", "2/3", 0.5], ["Cr", "2i", "2/3", "1/3", 0.2526], ["Se", "2g", 0, 0, 0.1638], ["Se", "2h", "1/3", "2/3", 0.3403]], "relaxed_in": "r²SCAN", "starting_structure": "a calculated one from the Open Quantum Materials Database"}, "ground_state": {"method": "r²SCAN", "program": "dft", "energy_above_hull_meV_per_atom": 10, "magnetic_order": "antiferromagnetic"}, "notes_on_the_results": {"notes": ["By Löwdin's projections in the DFT code, Au's d orbitals hold 9.73 electrons, and dxy + dx²−y² − (dxz + dyz)/2 − dz² is +0.22, with z along the axis of Vzz. These counts move charge from anions to cations, so they compare only between sites with like neighbours, and to about 0.03 electron. A positive imbalance makes Vzz more positive, but uneven p orbitals, which aren't counted, often outweigh it.", "The gradient at Au is less sure than the known error says. Those of linear gold(I) were 11 to 38% too small, and those of square-planar gold(III) up to 1.9 mm/s off, most of all where the measured one is near zero.", "The remaining notes are on the crystal's structure and ground state.", "Without a U, the gap in r²SCAN of a compound with moments on an open d shell can be several times too narrow."]}, "run_times": {"this_property": ["r²SCAN single point with electric field gradients (8 atoms, 300 k-points, spin-polarised): 2.3 min on 4 vCPUs (Intel Xeon).", "r²SCAN single point (8 atoms, 300 k-points, spin-polarised): 93 s on 4 vCPUs (AMD EPYC).", "Together these used 16 vCPU-minutes."]}}